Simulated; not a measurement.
{"formula": "Mg4AgIn2", "space_group": "Cmmm", "property": "plasma frequency and Fermi velocity", "method": {"name": "r²SCAN", "program": "The DFT code and BoltzTraP2 26.3.1", "known_error": "In our tests on 28 metals, its plasma frequencies missed the measured ones by 13% in the median and were mostly too high, most of all in the magnets Fe and FeSn, at 1.7 and 2.6 times the measured."}, "notes": ["BoltzTraP2 interpolated the bands from 3967 irreducible k-points. The sums over the Fermi surface are at 300 K, without spin–orbit coupling. The plasma frequency is Drude's, unscreened. All electrons are taken to have one mean free path λ, which isn't calculated. Correlations that make electrons heavier are left out."], "values": {"plasma_frequency_eV": 6.38, "rms_fermi_velocity_1e5_m_per_s": 10.7, "resistivity_times_mean_free_path_1e-16_ohm_m2": 13.4, "lowest_plasma_frequency_eV": 5.62, "highest_plasma_frequency_eV": 7.62, "resistivity_times_mean_free_path_along_best_axis_1e-16_ohm_m2": 9.79, "resistivity_times_mean_free_path_along_worst_axis_1e-16_ohm_m2": 16.8}, "structure": {"cell": {"a": 7.844, "b": 8.622, "c": 4.671}, "sites": [["Mg", "4e", 0.25, 0.25, 0], ["Mg", "4j", 0, 0.1986, 0.5], ["Ag", "2a", 0, 0, 0], ["In", "4h", 0.3068, 0, 0.5]], "relaxed_in": "r²SCAN", "starting_structure": "a calculated one from the Alexandria database"}, "ground_state": {"method": "r²SCAN", "program": "dft", "energy_above_hull_meV_per_atom": 73, "magnetic_order": "none"}, "notes_on_the_results": {"notes": ["The plasma frequency is 7.62 eV along a, 5.70 along c and 5.62 along b, with a root mean square of 6.38. On their own k-mesh, these sums have 0.31 states per eV and atom at the Fermi level.", "The resistivity times λ is 9.79 × 10⁻¹⁶ Ω m² along a, 16.2 along c and 16.8 along b, with a harmonic mean of 13.4."]}, "run_times": {"this_property": ["r²SCAN single point with band energies (7 atoms, 288 k-points, bands at 84 k-points): 13 s on 4 vCPUs (AMD EPYC).", "r²SCAN single point with band energies, 9 runs (7 atoms, 288 k-points): from 8 s (bands at 225 k-points) to 23 s (bands at 1,983 k-points) on 16 vCPUs, summing to 2.0 min.", "BoltzTraP2, band interpolation and Boltzmann transport, 4 runs (7 atoms, 6 bands): from 10 s (225 irreducible k-points) to 24 s (1,463 irreducible k-points) on 4 vCPUs (AMD EPYC), summing to 58 s.", "BoltzTraP2, band interpolation and Boltzmann transport (7 atoms, 6 bands, 3,967 irreducible k-points): 53 s on 32 vCPUs (Intel Xeon).", "Together these used 65 vCPU-minutes."]}}